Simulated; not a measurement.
{"molecule": "AlH(PH3)", "what": "The cross section and rate for the ionisation of hydrido(phosphine)aluminium by electrons, with its polarisability, in the gas", "formula": "H4AlP", "ligands": {"PH3": "phosphine"}, "about": "Each species is calculated as one molecule in vacuum, in its lowest form found. Molecules are chosen to fill series, and some have never been made.", "series": ["The ions of MH(PH3), in the gas", "The ions of Al(PH3)X, in the gas", "The ions of AlHL (L neutral), in the gas", "The ions of AlHₙ(PH3), in the gas"], "method": {"structure": "The lowest form found of the neutral, a singlet, from starts that the learned potential OrbMol-v2 proposed. It was relaxed in ωB97X-D3(BJ), in PySCF.", "cross_section": "The binary-encounter-Bethe (BEB) model of Kim and Rudd (Phys. Rev. A 50, 3954), a formula with no fitted constant, on the binding and kinetic energies of Hartree–Fock orbitals from PySCF 2.15.1. Those are in def2-TZVP. The level with the largest share (96%) of the orbital that ωB97X-D3(BJ)'s ion lacks is moved to ωB97M-V's vertical ionisation energy, as is any that lies above that, and the others keep Hartree–Fock's energies, which are often too deep. The rates depend strongly on those levels, so they're rougher than the peak. It's the total over all the ions that a collision gives, but leaves out excitation followed by autoionisation. Orbitals of like energies are listed together. Atoms beyond Ne have that basis uncontracted, and SBKJC core potentials, after Huo and Kim (Chem. Phys. Lett. 319, 576). Ionisation from those cores is left out.", "on_G₀W₀'s_levels": "The same sum, on ωB97X-D3(BJ)'s orbitals in that basis, with their binding energies from PySCF's G₀W₀ (density-fitted, by analytic continuation), and with no level moved. Each estimates a band of the photoelectron spectrum, without spin–orbit coupling, though beyond about 20 eV a real band often breaks up into satellites. Levels that DFT puts deeper than 40 eV only keep DFT's energies, and are marked so. A level's make-up is Löwdin's, in the free atoms' orbitals.", "dipole_and_polarisability": "ωB97M-V without its VV10 term, in PySCF, with all electrons in x2c-TZVPPall and diffuse functions. The polarisability is the electronic part alone, from the dipole in small static fields."}, "checks_against_measurements": ["On 13 measured peak cross sections of main-group molecules (etchants, CO2 and halides of Si, Ga, Ge and Sn), BEB on Hartree–Fock's levels is off by a mean of 1.54 Å² (20.6%), and it misses the limits that were set beforehand (20% in values, 50% in their differences, and 85% of those with the right sign). Its mean signed error is -9.8%, and its largest is 3.71 Å². Its differences between related molecules are 38% off, and 10 of the 11 that are clearly not zero have the right sign. On those 13, BEB on G₀W₀'s levels is off by 22.7%, and misses the limits too. On 7 more (alcohols, oxides of nitrogen and C2H2), which are too few to judge, the two are off by 12.5% and 20.6%, or 16.1% and 19.5% with a rough value for SiMe4.", "The rates, and the cross sections away from the peak, aren't checked.", "On 240 measured photoelectron bands up to 20 eV, of 50 small closed-shell molecules with no metal (matched in order), G₀W₀ is off by a mean of 0.24 eV (1.6%) and at most 1.0 eV, which passes the limit of 3% that was set beforehand. On 58 measured first bands of closed shells, many with heavy atoms, G₀W₀ is off by a mean of 0.15 eV (1.3%) and at most 0.5 eV, which passes the limit of 3% that was set beforehand. Radicals' aren't checked.", "On 16 measured polarisabilities (of hydrides, halides, three metallocenes and OsO4), ωB97M-V is off by a mean of 0.31 Å³ (3.6%), which passes the limit of 6% that was set beforehand, as do its trends. It had no case like this one, so this counts as unchecked."], "vertical_ionisation_energy_eV": {"ωB97M-V": 7.42, "PBE0-D3(BJ)": 7.28, "r²SCAN-D4": 7.18, "B2GP-PLYP-D3(BJ)": 7.27, "CCSD(T)": 7.43}, "Hartree–Fock_orbitals_[binding_eV,kinetic_eV,electrons]": [[7.1, 8.2, 2, "moved to the ionisation energy"], [10.5, 13.9, 2], [14.2, 10.8, 2], [15.4, 16.0, 4], [24.3, 9.9, 2]], "BEB_cross_section_Å²": {"8 eV": 0.309, "10 eV": 1.36, "12 eV": 2.47, "15 eV": 3.91, "20 eV": 6.26, "30 eV": 8.71, "50 eV": 9.77, "70 eV": 9.39, "100 eV": 8.43, "200 eV": 5.98, "500 eV": 3.22, "1000 eV": 1.89}, "its_peak": {"eV": 50, "Å²": 9.77}, "BEB_rate_coefficient_for_Maxwellian_electrons_m³_per_s": {"kT = 2 eV": {"value": 1.4e-15, "with_the_methods'_highest_and_lowest_ionisation_energies": [1.4e-15, 1.6e-15]}, "kT = 3 eV": {"value": 6.8e-15, "with_the_methods'_highest_and_lowest_ionisation_energies": [6.7e-15, 7.6e-15]}, "kT = 5 eV": {"value": 2.8e-14, "with_the_methods'_highest_and_lowest_ionisation_energies": [2.8e-14, 3e-14]}, "kT = 10 eV": {"value": 1e-13, "with_the_methods'_highest_and_lowest_ionisation_energies": [1e-13, 1.1e-13]}}, "on_G₀W₀'s_levels": {"G₀W₀_levels_[binding_eV,kinetic_eV,electrons,make-up]": [[7.5, 8.9, 2, "44% Al 3s, 37% Al 3p"], [10.2, 13.9, 2, "36% H 1s, 32% P 3p"], [13.4, 11.1, 2, "38% P 3p, 29% H 1s"], [14.6, 15.0, 2, "46% H 1s, 45% P 3p"], [14.7, 16.6, 2, "50% H 1s, 46% P 3p"], [21.8, 9.9, 2, "57% P 3s, 37% H 1s"]], "BEB_cross_section_Å²": {"8 eV": 0.277, "10 eV": 1.29, "12 eV": 2.46, "15 eV": 4.05, "20 eV": 6.59, "30 eV": 9.22, "50 eV": 10.3, "70 eV": 9.89, "100 eV": 8.85, "200 eV": 6.26, "500 eV": 3.37, "1000 eV": 1.97}, "its_peak": {"eV": 49, "Å²": 10.3}, "BEB_rate_coefficient_for_Maxwellian_electrons_m³_per_s": {"kT = 2 eV": 1.4e-15, "kT = 3 eV": 6.8e-15, "kT = 5 eV": 2.9e-14, "kT = 10 eV": 1.1e-13}, "agreement": "Its first level, at 7.46 eV, is 1% above ωB97M-V's vertical ionisation energy. Its peak is 6% above that on Hartree–Fock's levels, and its rate at kT = 3 eV is 1% above theirs."}, "in_ωB97M-V": {"dipole_moment_D": 2.71, "mean_polarisability_Å³": 12.1}, "atoms_in_ωB97X-D3(BJ)_Å": "Al 0.000 0.000 0.000; H -0.775 0.786 1.260; P -0.621 2.483 -0.734; H -1.983 2.798 -0.563; H -0.419 3.190 -1.940; H -0.090 3.453 0.138", "run_times": ["ωB97X-D3(BJ) relaxations of a neutral species, with its vibrations, and its single points in four functionals and with spin–orbit coupling, and its ions at that structure, its Hartree–Fock orbitals and its dipole in small fields, in PySCF (6 atoms): 181 s on 4 vCPUs (AMD EPYC).", "ωB97X-D3(BJ) single points of a neutral and its cation, with the neutral's Hartree–Fock orbitals and G0W0 levels, in PySCF (6 atoms): 45 s on 4 vCPUs (Intel Xeon)."]}